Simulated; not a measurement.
{"formula": "SrSnP", "space_group": "P4/nmm", "property": "electron–phonon coupling and superconductivity", "method": {"name": "Harmonic phonons and their coupling to the electrons by linear response in r²SCAN, without spin–orbit coupling, and then the isotropic Eliashberg equations, with an assumed μ* of 0.13, the conventional value (arXiv:cond-mat/9604124), which we take at the phonons' root mean square energy", "program": "dft", "known_error": "In our tests on 39 superconductors it gave 0.3 to 5.5 times the measured transition temperature, and typically 1.3 times, on 20 its λ was typically 1.5 times the value inferred from experiment, and a few metals that hardly superconduct, or don't, got transitions of up to 12 K."}, "notes": ["The mesh of phonons stands for a supercell 12 Å wide. The electrons' smearing of 0.4 eV, with which the phonons were calculated, can hide a weak charge-density wave. For the sums over the Fermi surface, the phonons and their coupling were interpolated onto a much denser mesh.", "Our own script gets the gap at 0 K, which is Δ and not 2Δ, from the isotropic transition by Mitrović's fit, the coherence length from that gap, and the penetration depth from λ and the plasma energy, as means over directions for a crystal without defects."], "caution": "Some of these results are doubtful; see the notes after them.", "structure": {"origin_choice": 2, "cell": {"a": 4.356, "c": 8.938}, "sites": [["Sr", "2c", 0.25, 0.25, 0.1675], ["Sn", "2c", 0.25, 0.25, 0.5517], ["P", "2c", 0.25, 0.25, 0.8264]], "relaxed_in": "r²SCAN+rVV10", "starting_structure": "a calculated one from the Materials Project"}, "values": {"electron_phonon_coupling_lambda": 0.59, "lambda_by_the_element_that_moves": {"Sr": 0.11, "Sn": 0.42, "P": 0.05}, "three_lowest_branches_share_of_lambda_percent": 55, "most_strongly_coupled_share_of_the_zone_that_gives_half_of_lambda_percent": 37, "superconducting_temperature_K": 1.3, "superconducting_temperature_at_other_mu_star_K": {"0.10": 2.0, "0.16": 0.85}, "superconducting_temperature_anisotropic_K": 1.7, "superconducting_temperature_by_mcmillans_formula_K": 1.5, "superconducting_temperature_by_allen_and_dynes_formula_K": 1.5, "superconducting_gap_meV": 0.21, "gap_spread_percent": 64, "london_penetration_depth_nm": 60, "coherence_length_nm": 520, "sommerfeld_coefficient_with_phonon_enhancement_mJ_per_K2_per_mol_of_formula_units": 3.2, "states_of_both_spins_at_fermi_level_per_eV_per_atom": 0.29, "plasma_energy_eV": 4.1, "root_mean_square_fermi_speed_1e6_m_per_s": 0.8, "coupling_weighted_logarithmic_mean_phonon_energy_meV": 8.7, "coupling_weighted_root_mean_square_phonon_energy_meV": 12, "lambda_times_mean_square_phonon_energy_meV2": 85, "phonon_energy_below_which_half_of_lambda_lies_meV": 7.9, "highest_phonon_energy_meV": 48}, "measured": ["The measured electron–phonon coupling is 0.55, by McMillan's formula from the critical temperature, on a single crystal (Gui et al., arXiv:1808.03828, 2018).", "The measured superconducting critical temperature is 2.3 K, by heat capacity, on a single crystal (Gui et al., arXiv:1808.03828, 2018).", "The measured Sommerfeld coefficient is 2.77 mJ/K² per mole of formula units, by heat capacity, on a single crystal (Gui et al., arXiv:1808.03828, 2018).", "The coupling isn't measured directly. It is fitted to a tunnelling spectrum, or worked out from the critical temperature with an assumed Coulomb repulsion.", "A measured coefficient includes the enhancement of the electrons' mass by phonons and by spin fluctuations.", "Measured: Sommerfeld coefficient 0.923 mJ/(K² mol of atoms) (by heat capacity, on a single crystal).", "Measured: electron–phonon coupling constant 0.55 (tetragonal CaGaN type, single crystal, by McMillan's formula, heat capacity with inverted McMillan formula)."], "ground_state": {"method": "r²SCAN+rVV10", "program": "dft", "energy_above_hull_meV_per_atom": 0, "magnetic_order": "none"}, "notes_on_the_results": {"notes": ["The values aren't for the structure given, but for the one to which it relaxes again in r²SCAN without dispersion forces, where its volume is 1.5% larger.", "The density of states is averaged over much less than 0.1 eV, and a mean over that range differs from it.", "The anisotropic transition temperature is from equations that let the gap vary over the Fermi surface, and follow the density of states away from the Fermi level. At a quarter of that temperature, the middle 90% of the states at the Fermi level have gaps of 0.15 to 0.30 meV, a spread of 64% of their mean.", "With an eighth of the points on the mesh for the Fermi surface, λ comes out 19% higher, and the transition 1.0 K higher. The density of states on the mesh for the Fermi surface is 4% below the converged one, so λ is probably about as much too low. The figure that is given for the states at the Fermi level is the converged one, and not the mesh's. The phonons' own mesh wasn't refined. At q = (0, 0, 0.5), q = (0.5, 0, 0.5) and q = (0.5, 0.5, 0.5) in the reciprocal axes of the cell that is given, where a distortion would double the primitive cell, the phonons are merely interpolated, so an instability there could be missed."]}, "run_times": {"this_property": ["r²SCAN single point, 2 runs (6 atoms): 6 s (64 k-points) and 14 s (512 k-points) on 4 vCPUs (AMD EPYC).", "r²SCAN relaxation (6 atoms, 216 k-points, 6 steps): 13 s on 4 vCPUs (AMD EPYC).", "r²SCAN DFPT electron–phonon coupling with its ground state, Boltzmann resistivity and Eliashberg equations (6 atoms, 216 k-points, 8-point q-mesh, 4,096-point fine k- and q-mesh): 13 min on 16 vCPUs (AMD EPYC).", "Together these used 3.4 vCPU-hours."]}}